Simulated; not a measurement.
{"formula": "Co4Ni3Pt", "space_group": "Pmma", "property": "plasma frequency and Fermi velocity", "method": {"name": "r²SCAN", "program": "The DFT code and BoltzTraP2 26.3.1", "known_error": "In our tests on 28 metals, its plasma frequencies missed the measured ones by 13% in the median and were mostly too high, most of all in the magnets Fe and FeSn, at 1.7 and 2.6 times the measured."}, "notes": ["BoltzTraP2 interpolated the bands from 1320 irreducible k-points. The sums over the Fermi surface are at 300 K, without spin–orbit coupling. The plasma frequency is Drude's, unscreened. All electrons are taken to have one mean free path λ, which isn't calculated. Correlations that make electrons heavier are left out.", "These are the figures of the magnetic order that is given, and can change much with that order.", "The remaining notes are on the crystal's structure and ground state.", "r²SCAN puts the magnetic metals Cr, Fe and Co too low in energy beside many of their compounds, so one that has been made can seem unstable, most of all where that element is among its competing phases.", "r²SCAN can give a metal moments that are too large, or that the real one lacks, and can choose the wrong order."], "structure": {"cell": {"a": 8.193, "b": 4.999, "c": 4.441}, "sites": [["Co", "4g", 0, 0.24, 0], ["Co", "4k", 0.25, 0.2402, 0.3111], ["Ni", "2c", 0, 0, 0.5], ["Ni", "2e", 0.25, 0, 0.8136], ["Ni", "2f", 0.25, 0.5, 0.8333], ["Pt", "2d", 0, 0.5, 0.5]], "relaxed_in": "r²SCAN", "starting_structure": "a calculated one from the Alexandria database"}, "values": {"plasma_frequency_eV": 5.43, "rms_fermi_velocity_1e5_m_per_s": 4.57, "resistivity_times_mean_free_path_1e-16_ohm_m2": 9.98, "lowest_plasma_frequency_eV": 5.22, "highest_plasma_frequency_eV": 5.81, "resistivity_times_mean_free_path_along_best_axis_1e-16_ohm_m2": 8.13, "resistivity_times_mean_free_path_along_worst_axis_1e-16_ohm_m2": 11.5, "spin_polarisation_of_current_percent": 58}, "ground_state": {"method": "r²SCAN", "program": "dft", "energy_above_hull_meV_per_atom": 27, "magnetic_order": "ferromagnetic"}, "notes_on_the_results": {"notes": ["The plasma frequency is 5.81 eV along b, 5.24 along c and 5.22 along a, with a root mean square of 5.43.", "The resistivity times λ is 8.13 × 10⁻¹⁶ Ω m² along b, 11.0 along a and 11.5 along c, with a harmonic mean of 9.98.", "The mean plasma frequency is 4.83 eV for the majority spin and 2.48 eV for the minority spin, which add in squares. In these sums the two spins have 0.13 and 0.48 states per eV and atom, with root-mean-square velocities of 8.78 and 2.36 × 10⁵ m/s. With one relaxation time, the current's spin polarisation is 58%, in favour of the majority spin."]}, "run_times": {"this_property": ["r²SCAN single point with band energies, 17 runs (16 atoms, 480 k-points, spin-polarised): from 43 s (bands at 168 k-points) to 1.9 min (bands at 220 k-points) on 16 vCPUs (Intel Xeon), summing to 19 min.", "BoltzTraP2, band interpolation and Boltzmann transport, 4 runs (16 atoms): from 25 s (29 bands, 504 irreducible k-points) to 42 s (29 bands, 210 irreducible k-points) on 4 vCPUs, summing to 2.2 min.", "Together these used 5.2 vCPU-hours."]}}